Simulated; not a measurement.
{"formula": "NaBaScSi2O7", "space_group": "P2_1/m", "property": "elastic stiffness", "method": {"name": "r²SCAN, from the stresses under strains of about 1% with the atoms relaxed, at 0 K", "program": "dft", "known_error": "In our tests of r²SCAN on semiconductors and insulators without moments, the bulk modulus was typically 6% from the measured one (167 crystals), and the shear modulus 4%, mostly too high (57)."}, "notes": ["The constants are the independent ones, in Voigt's notation, with x along a and y in the plane of a and b.", "The first three moduli are a polycrystal's, as Hill's means of Reuss's and Voigt's bounds, and they give the sound speeds and the Debye temperature. The hydrostatic bulk modulus is a single crystal's, in the limit of zero pressure. The minimum conductivity is Cahill's estimate of what vibrations alone would carry in the same solid fully disordered, at high temperature, and isn't the crystal's.", "An elastically stable crystal can still have unstable vibrations.", "The remaining notes are on the crystal's structure and ground state.", "The gap in r²SCAN is typically 20 to 30% too narrow, by our tests."], "values": {"bulk_modulus_GPa": 96.4, "shear_modulus_GPa": 47.3, "young_modulus_GPa": 122, "poisson_ratio": 0.29, "elastically_stable": true, "elastic_constants_GPa": {"C11": 148, "C12": 65.2, "C13": 60.4, "C22": 234, "C23": 48.6, "C33": 154, "C44": 30.3, "C55": 57.9, "C66": 52.2, "C15": -18.2, "C25": 2.9, "C35": 1.6, "C46": 16.0}, "density_g_per_cm3": 3.87, "hydrostatic_bulk_modulus_GPa": 94.6, "bulk_modulus_bounds_GPa": [94.6, 98.2], "shear_modulus_bounds_GPa": [42.4, 52.2], "universal_anisotropy_index": 1.2, "bulk_over_shear_modulus": 2.04, "young_moduli_along_x_y_z_GPa": [109, 200, 126], "linear_compressibilities_along_x_y_z_per_TPa": [4.21, 2.23, 4.14], "longitudinal_sound_speed_km_per_s": 6.42, "transverse_sound_speed_km_per_s": 3.5, "mean_sound_speed_km_per_s": 3.9, "debye_temperature_K": 489, "minimum_lattice_thermal_conductivity_W_per_m_K": 1.3}, "structure": {"cell": {"a": 6.84, "b": 5.637, "c": 8.822, "beta": 109.45}, "sites": [["Na", "2e", 0.2285, 0.25, 0.0042], ["Ba", "2e", 0.206, 0.25, 0.5343], ["Sc", "2e", 0.8001, 0.25, 0.7335], ["Si", "2e", 0.5522, 0.25, 0.3193], ["Si", "2e", 0.8584, 0.25, 0.1562], ["O", "2e", 0.6129, 0.25, 0.1515], ["O", "2e", 0.763, 0.25, 0.4752], ["O", "2e", 0.8645, 0.25, 0.9757], ["O", "4f", 0.036, 0.5092, 0.7489], ["O", "4f", 0.4183, 0.0139, 0.3146]], "relaxed_in": "r²SCAN", "starting_structure": "a measured one from the Crystallography Open Database"}, "ground_state": {"method": "r²SCAN", "program": "dft", "energy_above_hull_meV_per_atom": 0, "magnetic_order": "none"}, "run_times": {"this_property": ["r²SCAN relaxation in a fixed cell for the elastic constants, 9 runs (24 atoms, 72 k-points): from 15 s (2 steps) to 57 s (7 steps) on 16 vCPUs (AMD EPYC), summing to 4.8 min."]}}